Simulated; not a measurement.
{"formula": "Ti2Co2In", "space_group": "Cmmm", "property": "vacancy", "of": {"defect": "Co vacancy", "charge": 0}, "method": {"name": "r²SCAN supercell, relaxed in a fixed cell", "program": "dft", "known_error": "In 25 pure metals the vacancy's energy was 0.3 eV from the measured one on average and up to 1.1 eV off; no alloy or metallic compound was checked, and of magnetic compounds only two oxides, whose O vacancies were 0.3 and 0.9 eV too high."}, "notes": ["The remaining notes are on the crystal's structure and ground state.", "r²SCAN puts the magnetic metals Cr, Fe and Co too low in energy beside many of their compounds, so one that has been made can seem unstable, most of all where that element is among its competing phases.", "r²SCAN can give a metal moments that are too large, or that the real one lacks, and can choose the wrong order."], "caution": "The crystal's structure or ground state is in some doubt; see the notes after the results.", "values": {"formation_energy_with_its_atom_put_in_its_element_eV": null, "element_as": null, "change_of_net_moment_muB": null}, "structure": {"cell": {"a": 3.879, "b": 13.448, "c": 2.966}, "sites": [["Ti", "4i", 0, 0.1562, 0], ["Co", "4j", 0, 0.3098, 0.5], ["In", "2c", 0.5, 0, 0.5]], "relaxed_in": "r²SCAN", "starting_structure": "a calculated one from the Alexandria database"}, "ground_state": {"method": "r²SCAN", "program": "dft", "energy_above_hull_meV_per_atom": 118, "magnetic_order": "antiferromagnetic"}, "notes_on_the_results": {"notes": ["Its energy isn't settled. It changes the moments of atoms over 5.1 Å away by up to 0.5 μB, so the supercell has left the crystal's magnetic state. In a supercell of 80 atoms that repeats every 9.8 Å, the calculation gave 1.16 eV for the vacancy, against ferromagnetic fcc Co (space group Fm-3m, lower in r²SCAN than its usual form). The cell's net moment changed by 1.04 μB. A lone vacancy's energy in this crystal may be very different, so nothing here counts as a value. A learned potential (PET-OMat) gave DFT its first guess.", "The remaining notes are on the crystal's structure and ground state.", "Another structure of this formula, one built by analogy with a form of Ti₂Ni₂In, in space group P4/mbm, lies 23 meV per atom below the crystal."]}, "run_times": {"this_property": ["The learned potential PET-OMat, relaxations of a supercell with a vacancy (79 atoms, 1 defect position): 32 s on 16 vCPUs (AMD EPYC).", "r²SCAN relaxation in a fixed cell, 2 runs (16 k-points, spin-polarised, 4 steps): 2.3 min (80 atoms) and 2.6 min (79 atoms) on 16 vCPUs (AMD EPYC).", "r²SCAN single point, 3 runs (spin-polarised): from 23 s (10 atoms, 1,024 k-points) to 22 min (79 atoms, 128 k-points) on 16 vCPUs, summing to 24 min.", "r²SCAN single point (10 atoms, 128 k-points, spin-polarised): 13 s on 4 vCPUs (AMD EPYC).", "Together these used 7.9 vCPU-hours.", "Its runs, timed or not, include those on the perfect crystal, but not any shared ones behind its element's energy."]}}